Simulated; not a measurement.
{"formula": "Cs2AgAmI6", "space_group": "Fm-3m", "property": "relaxed structure and formation energy", "method": {"name": "r²SCAN+rVV10", "program": "dft", "known_error": "On compounds of Pa to Cm in our tests, with or without rVV10, it missed over 50 measured formation enthalpies by 0.07 to 0.08 eV per atom and 147 volumes by 2.2% on average."}, "notes": ["DFT took every step of the relaxation. No distortion of lower symmetry was looked for, except any that an order of spins or orbitals brings, so the crystal may be unstable against one.", "The values with spin–orbit coupling rest on a further run, with no atom moved and the spins started along c. All the others leave it out. With Pa to Cm we haven't tested the coupling's effect on the formation energy against measurement, and it can differ much between functionals and between programs.", "The hull is built from a list of measured and predicted phases of these elements, in the same method. Most of those were relaxed by a learned potential and then loosely by DFT, which in a few left the potential's cell as it was.", "In our tests the cohesive energies of 22 transition metals missed by 0.4 eV per atom on average, and a compound carries its elements' errors in proportion.", "In our tests the cohesive energies of Th to Cm missed by up to 1 eV per atom.", "The density takes Am's mass number as 243.", "The states at the Fermi level are averaged over about 0.1 eV.", "Our list of phases has no other structure of this formula, so none was compared.", "Nearly all the compounds of Am from which the hull is built are copies of like elements' compounds, so a missing competing phase is likelier than usual.", "A partly filled 5f shell has several states in r²SCAN, and a calculation can end in one that is up to 0.1 eV per atom above the lowest, with another gap and another ranking of the magnetic orders. In our tests against measurement, r²SCAN bound trivalent americium too weakly, by about 0.8 eV for each Am atom, and tetravalent by 0.4. So it can make americium divalent where it really isn't.", "The moments on americium are the spins alone, without the orbital moment. In trivalent americium, the usual kind, the orbital moment cancels the spin, so americium may really have no moment.", "Americium has no stable isotope, so this crystal is radioactive.", "r²SCAN puts the filled 5f levels of americium too high and the empty ones too low, which can close a gap, and then makes its magnetic order unreliable.", "Without a U, r²SCAN+rVV10 can turn an insulating oxide or halide with moments into a metal.", "r²SCAN+rVV10 can give a metal moments that are too large, or that the real one lacks, and can choose the wrong order."], "caution": "Some of these results are doubtful; see the notes after them.", "values": {"formation_energy_eV_per_atom": -1.322, "energy_above_hull_meV_per_atom": 19, "cohesive_energy_eV_per_atom": 2.93, "band_gap_eV": 0.0, "states_at_fermi_level_per_eV_per_atom": 0.32, "unenhanced_sommerfeld_coefficient_mJ_per_K2_per_mol_of_atoms": 0.75, "density_g_per_cm3": 5.22, "volume_Å3_per_atom": 43.86, "magnetic_order": "ferromagnetic", "kind_of_order_is_decided_in_this_method": false, "net_moment_μB_per_formula_unit": 6.0, "formation_energy_with_spin_orbit_eV_per_atom": -1.318, "band_gap_with_spin_orbit_eV": 0.0, "states_at_fermi_level_with_spin_orbit_per_eV_per_atom": 0.33, "dimensions_of_bonding": 3, "is_polar": false, "nearest_neighbours_Å": {"Ag–I": 2.97, "Am–I": 3.06, "Cs–I": 4.26}, "neighbours": {"Cs": "12 I at 4.26 Å [CsI₁₂ cuboctahedron]", "Ag": "6 I at 2.97 Å [AgI₆ octahedron]", "Am": "6 I at 3.06 Å [AmI₆ octahedron]", "I": "1 Ag at 2.97 Å, 1 Am at 3.06 Å and 4 Cs at 4.26 Å"}, "lowest_mixture_of_other_formulas": [{"formula": "Cs2AmI5", "space_group": "Pnma", "share_of_atoms": 0.8, "formation_energy_eV_per_atom": -1.61, "structure_is_by_analogy": true}, {"formula": "AgI", "space_group": "P6_3mc", "share_of_atoms": 0.2, "formation_energy_eV_per_atom": -0.269, "structure_is_from": "the Materials Project"}], "energy_above_that_mixture_meV_per_atom": 19}, "structure": {"cell": {"a": 12.061}, "sites": [["Cs", "8c", 0.25, 0.25, 0.25], ["Ag", "4a", 0, 0, 0], ["Am", "4b", 0.5, 0.5, 0.5], ["I", "24e", 0.2461, 0, 0]], "relaxed_in": "r²SCAN+rVV10", "before_relaxation": {"source": "a guess, made by putting other elements into another crystal's structure, with its cell estimated from like compounds, by learned potentials and a fit to DFT's volumes", "space_group": "Fm-3m", "cell": {"a": 12.185}, "sites": [["Cs", "8c", 0.25, 0.25, 0.25], ["Ag", "4a", 0, 0, 0], ["Am", "4b", 0.5, 0.5, 0.5], ["I", "24e", 0.2476, 0, 0]]}}, "notes_on_the_results": {"notes": ["Through its 6 I, Ag shares corners with 6 Am. Through its 6 I, Am shares corners with 6 Ag. That count leaves out Cs.", "The formation energy is relative to bcc Cs, fcc Ag, double hcp Am (antiferromagnetic in r²SCAN+rVV10, unlike the real metal) and solid I₂.", "The relaxed crystal is itself among the listed phases, one built by analogy with a form of Cs₂AgNdI₆.", "The magnetic order is undecided, since the lowest states are too close to rank with confidence.", "A distortion to a lower symmetry strains the crystal by up to 1.4% and shifts atoms by up to 0.03 Å, which is averaged out in the structure that is given."]}, "run_times": {"relaxation_and_ground_state": ["r²SCAN+rVV10 single point, 7 runs (10 atoms, spin-polarised): from 32 s to 68 s (both of those: 3×3×3 k-mesh, light settings) on 4 vCPUs (Intel Xeon), summing to 6.0 min.", "r²SCAN+rVV10 single point, 5 runs (spin-polarised): from 35 s (20 atoms, 32 k-points, light settings) to 4.8 min (40 atoms, 16 k-points, light settings) on 16 vCPUs (Intel Xeon), summing to 13 min.", "r²SCAN+rVV10 relaxation, 8 runs (spin-polarised): from 64 s (10 atoms, 6×6×6 k-mesh, 2 steps) to 76 min (40 atoms, 24 k-points, 9 steps) on 16 vCPUs (Intel Xeon), summing to 3.1 h.", "r²SCAN+rVV10 single point with band energies, 2 runs (10 atoms, 192 k-points, spin-polarised): 3.1 min (bands at 22 k-points) and 3.4 min (bands at 150 k-points) on 16 vCPUs (Intel Xeon).", "r²SCAN+rVV10 single point with density of states (10 atoms, 48 k-points, 384-point k-mesh for the density of states, spin-polarised): 1.9 min on 16 vCPUs (Intel Xeon).", "r²SCAN+rVV10+SOC single point with density of states (10 atoms, 48 k-points, 384-point k-mesh for the density of states): 14 min on 16 vCPUs (Intel Xeon).", "Together these used 59 vCPU-hours."]}}